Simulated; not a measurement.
{"formula": "Zn4V2O9", "space_group": "P2_1", "property": "point defect", "of": {"defect": "interstitial Zn"}, "method": {"name": "HSE06 supercell at one k-point, with the atoms held where r²SCAN left them after a search in PBEsol, and corrected for its size", "program": "VASP 6.6.1, with our DFT code for the band gap and the permittivities, and pydefect 0.10.1 for the correction", "known_error": "This sort of defect wasn't checked systematically, but donors' levels deeper than 0.1 eV were 0.3 eV from measured ones on average, and anion vacancies' 0.5 eV."}, "notes": ["Charges from +2 to −2 were calculated, in a supercell of 120 atoms whose images lie 10.4 Å apart. There, at one mean-value k-point, away from Γ, VASP relaxed twelve defect structures with PBEsol, and then, with r²SCAN, the best at each charge that the defect held. A relaxation stops, often at its first step in the second functional, once it is predicted to gain under 4 meV more in the first or 8 meV in the second, and that gain is counted. One that runs out of steps may have up to 50 meV left. The size correction (after Kumagai and Oba) uses a static permittivity of 10.6 to 14.1 by axis.", "Each charge's spin was chosen in PBEsol, at a k-point that splits degenerate levels, so a higher one may be the true one. Only its likeliest places were calculated, so a lower one may have been missed. Only the nearest neighbours are listed, so longer bonds may be left out.", "The remaining notes are on the crystal's structure and ground state.", "In our tests on thirteen oxides of pentavalent V, the gap in r²SCAN was from 13% narrower than the measured one to 30% wider, and more often wider."], "caution": "Some of these results are doubtful; see the notes after them.", "structure": {"cell": {"a": 9.668, "b": 8.135, "c": 10.326, "beta": 117.27}, "sites": [["Zn", "2a", 0.0635, 0, 0.2366], ["Zn", "2a", 0.0664, 0.3882, 0.2273], ["Zn", "2a", 0.1936, 0.7517, 0.0823], ["Zn", "2a", 0.2518, 0.0068, 0.7402], ["Zn", "2a", 0.2607, 0.3816, 0.7376], ["Zn", "2a", 0.285, 0.7031, 0.3885], ["Zn", "2a", 0.3976, 0.4536, 0.2069], ["Zn", "2a", 0.4403, 0.0301, 0.2824], ["V", "2a", 0.0425, 0.7037, 0.5565], ["V", "2a", 0.144, 0.1748, 0.0035], ["V", "2a", 0.3598, 0.1894, 0.5202], ["V", "2a", 0.4678, 0.6776, 0.9696], ["O", "2a", 0.0115, 0.1824, 0.0794], ["O", "2a", 0.0581, 0.878, 0.6616], ["O", "2a", 0.0796, 0.5307, 0.6683], ["O", "2a", 0.0716, 0.3144, 0.8707], ["O", "2a", 0.131, 0.1964, 0.6013], ["O", "2a", 0.1377, 0.9768, 0.9455], ["O", "2a", 0.1848, 0.718, 0.5096], ["O", "2a", 0.1863, 0.1892, 0.3658], ["O", "2a", 0.2214, 0.5411, 0.2342], ["O", "2a", 0.2591, 0.8911, 0.2555], ["O", "2a", 0.3205, 0.2277, 0.1486], ["O", "2a", 0.3456, 0.195, 0.8852], ["O", "2a", 0.3461, 0.6294, 0.0454], ["O", "2a", 0.3825, 0.3713, 0.6076], ["O", "2a", 0.3972, 0.0253, 0.6404], ["O", "2a", 0.4154, 0.8555, 0.878], ["O", "2a", 0.4482, 0.5263, 0.8454], ["O", "2a", 0.4987, 0.1765, 0.4597]], "relaxed_in": "r²SCAN", "starting_structure": "a measured one from the Crystallography Open Database"}, "values": {"host_band_gap_eV": 3.99, "stable_charges": [2, 1, 0], "transition_levels": [{"charges": "+2/+1", "above_valence_band_eV": 2.43, "below_conduction_band_eV": 1.56}, {"charges": "+1/0", "above_valence_band_eV": 2.64, "below_conduction_band_eV": 1.35}]}, "ground_state": {"method": "r²SCAN", "program": "our DFT code", "energy_above_hull_meV_per_atom": 8, "magnetic_order": "none"}, "notes_on_the_results": {"notes": ["VASP then ran HSE06 on three of the defect's structures and on the perfect cell, with the atoms held. Those are the states that were stable in r²SCAN or might become so, and the hybrid hasn't tested any other charge. The valence-band top is the perfect cell's highest level, moved by r²SCAN's step from its k-point to the true top, and the gap of 4.0 eV is HSE06's by our DFT code.", "As the Fermi level rises through the gap, the defect's charge goes from +2 to +1, then 0. (+2/+1) lies 2.43 eV above the valence-band top and 1.56 eV below the conduction-band bottom. (+1/0) lies 2.64 eV above the valence-band top and 1.35 eV below the conduction-band bottom. No negative state was found to be stable in the gap.", "Counting from the valence-band top, the study from r²SCAN's energies, in the same gap, has (+2/+1) at 2.80 eV; (+1/0) at 3.01 eV.", "At a charge of +2, it has 5 O at 1.98 to 2.17 Å. At a charge of +1, with one unpaired electron and 91% of the atoms' spin on one V, it has 5 O at 1.94 to 2.22 Å. At a charge of 0, with two unpaired electrons and 91% of the atoms' spin on two V, it has 4 O at 1.92 to 2.10 Å.", "The charge +1 is stable by only 0.10 eV, which is within this method's error, so it may not be stable at all. In such a compound of V, HSE06's gap may be too wide as well as too narrow, and the levels' depths err with it."]}, "run_times": {"this_property": ["Our DFT code, r²SCAN single point (60 atoms, 16 k-points): 45 s on 4 vCPUs (Intel Xeon 6975P-C).", "Our DFT code, HSE06 single point with band energies (60 atoms, 20 k-points, bands at 2 k-points): 34 min on 32 vCPUs (AMD EPYC).", "Our DFT code, r²SCAN single point with band energies (60 atoms, 30 k-points, bands at 4 k-points): 80 s on 4 vCPUs (AMD EPYC 9R45).", "Our DFT code, r²SCAN DFPT Γ-point phonons, permittivity and Born charges with their ground state (60 atoms, 24 k-points, further k-points of its own for the field's response): 14 min on 16 vCPUs (AMD EPYC).", "pydefect, finite-size charge corrections, 14 runs: 2 to 3 s each on 4 vCPUs, summing to 35 s.", "Its runs, timed or not, include those on the perfect crystal, and the semilocal search for the defect's structures."]}}